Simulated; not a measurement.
{"formula": "Be(OH)2", "space_group": "P2_12_12_1", "property": "Seebeck coefficient against doping and temperature", "of": {"carriers": "holes"}, "method": {"name": "Boltzmann equation at a constant relaxation time, on HSE06's bands with spin–orbit coupling, as our own script fitted them to its levels and r²SCAN's", "program": "The DFT code and BoltzTraP2 26.3.1", "known_error": "In our only tests with gaps over 1 eV in r²SCAN, on three oxides and TiCoSb, whose gaps reach 2.2 eV, it fell short of all 14 measured coefficients, typically by a third."}, "notes": ["BoltzTraP2 interpolated the bands from 118 k-points that symmetry leaves distinct, and misses further points near the edges by about 2 meV.", "Each mass is that of one parabolic band with as many holes and the same conductivity or Seebeck coefficient.", "The values without an axis are for grains of all orientations side by side.", "While one sign of carrier conducts, the coefficient depends on how the relaxation time changes with energy, and not on its length. The second set of values has scattering in proportion to the density of states, which in doped crystals missed measurements by more, nearly always falling short, and sometimes had the wrong sign.", "Doping only moves the Fermi level in the static crystal's bands, which is crude at 10²¹ per cm³. Phonon drag and polarons are left out, and whether the crystal can be so doped or so heated isn't calculated.", "The remaining notes are on the crystal's structure and ground state.", "The gap in r²SCAN is typically 20 to 30% too narrow, by our tests."], "caution": "Some of these results are doubtful; see the notes after them.", "structure": {"cell": {"a": 4.506, "b": 4.632, "c": 6.964}, "sites": [["Be", "4a", 0.0373, 0.1992, 0.1265], ["O", "4a", 0.1573, 0.9059, 0.2274], ["O", "4a", 0.1811, 0.6099, 0.5513], ["H", "4a", 0.1443, 0.0781, 0.7822], ["H", "4a", 0.2277, 0.4067, 0.5701]], "relaxed_in": "r²SCAN", "starting_structure": "a measured one from the Crystallography Open Database"}, "values": {"net_doping_per_cm3": [1e+18, 1e+19, 1e+20, 1e+21], "seebeck_coefficient_microvolt_per_K": {"300 K": [646, 450, 268, 146], "600 K": [824, 625, 429, 248], "900 K": [893, 694, 497, 303]}, "seebeck_coefficient_with_scattering_by_density_of_states_microvolt_per_K": {"300 K": [523, 326, 140, 14], "600 K": [680, 482, 286, 110], "900 K": [772, 574, 377, 190]}, "seebeck_coefficient_by_axis_microvolt_per_K": {"a": {"300 K": [674, 478, 296, 170], "600 K": [862, 664, 468, 284], "900 K": [920, 722, 524, 329]}, "b": {"300 K": [675, 478, 296, 162], "600 K": [843, 645, 449, 264], "900 K": [907, 709, 511, 317]}, "c": {"300 K": [619, 423, 240, 117], "600 K": [772, 574, 378, 195], "900 K": [838, 639, 442, 248]}}, "conductivity_over_relaxation_time_1e18_per_ohm_m_s": {"300 K": [0.0092, 0.091, 0.84, 5.9], "600 K": [0.0045, 0.045, 0.45, 4.0], "900 K": [0.0032, 0.032, 0.32, 3.1]}, "conductivity_over_relaxation_time_by_axis_1e18_per_ohm_m_s": {"a": {"300 K": [0.0072, 0.072, 0.68, 5.5], "600 K": [0.0048, 0.047, 0.47, 4.5], "900 K": [0.004, 0.04, 0.4, 3.9]}, "b": {"300 K": [0.0063, 0.063, 0.6, 4.9], "600 K": [0.0038, 0.038, 0.38, 3.5], "900 K": [0.003, 0.03, 0.3, 2.9]}, "c": {"300 K": [0.014, 0.14, 1.2, 7.3], "600 K": [0.005, 0.05, 0.49, 4.0], "900 K": [0.0028, 0.028, 0.27, 2.5]}}, "fermi_level_below_the_valence_band_top_eV": {"300 K": [-0.12, -0.06, 0.0, 0.08], "600 K": [-0.35, -0.23, -0.11, 0.02], "900 K": [-0.6, -0.42, -0.24, -0.06]}, "conductivity_mass_in_electron_masses": {"300 K": [3.1, 3.1, 3.4, 4.8], "600 K": [6.2, 6.2, 6.3, 7.1], "900 K": [8.7, 8.7, 8.7, 9.2]}, "seebeck_mass_in_electron_masses": {"300 K": [3.3, 3.3, 3.7, 5.9], "600 K": [6.4, 6.5, 6.5, 7.2], "900 K": [7.3, 7.3, 7.4, 7.5]}, "highest_power_factor_over_relaxation_time_1e10_W_per_m_K2_s": {"300 K": 12, "600 K": 25, "900 K": 28}, "doping_at_that_power_factor_per_cm3": {"300 K": 1e+21, "600 K": 1e+21, "900 K": 1e+21}, "seebeck_coefficient_at_that_power_factor_microvolt_per_K": {"300 K": 146, "600 K": 248, "900 K": 303}, "gap_of_these_bands_eV": 7.47}, "ground_state": {"method": "r²SCAN", "program": "dft", "energy_above_hull_meV_per_atom": 0, "magnetic_order": "none"}, "notes_on_the_results": {"notes": ["The bands are r²SCAN's, corrected by a fit to HSE06's own levels at 62 k-points. Near the edges the fit misses a point that is left out of it by about 2 meV, on average.", "The bands have a gap of 7.47 eV, against a gap of 6.21 eV in r²SCAN with spin–orbit coupling.", "Within 0.3 eV of their top, the valence bands have maxima at Γ (one valley), at Γ (one valley, 0.07 eV lower), at a point near k = (0.18, 0.21, 0.5) (4 valleys, 0.16 eV lower), at a point near k = (0.18, 0, 0) (2 valleys, in one spin–orbit branch, 0.17 eV lower) and further off at other points. Here k is in the reciprocal axes of the conventional cell. Valleys with a barrier of under 15 meV between them count as one. Where the coupling parts the spins, a valley that is named for a point may lie beside it.", "The highest power factor is sought among the dopings of 10¹⁷ to 10²¹ per cm³ that give the coefficient the carriers' own sign, and leave the Fermi level within 0.5 eV of the gap. At 300, 600 and 900 K it is still rising at one of those limits."]}, "run_times": {"this_property": ["r²SCAN+SOC single point with band energies, 4 runs (20 atoms, 72 k-points): from 9 s (bands at 14 k-points) to 14 s (bands at 59 k-points) on 16 vCPUs (AMD EPYC), summing to 47 s.", "Gaussian-process model of a hybrid's correction to the bands, 3 runs: 1 to 3 s each on 4 vCPUs (AMD EPYC), summing to 6 s.", "HSE06+SOC single point with band energies, 2 runs (20 atoms, 32 k-points, light settings): 61 s (bands at 20 k-points) and 93 s (bands at 28 k-points) on 16 vCPUs (AMD EPYC).", "BoltzTraP2, band interpolation and Boltzmann transport (20 atoms, 18 bands, 118 irreducible k-points): 9 s on 4 vCPUs (AMD EPYC).", "BoltzTraP2, band interpolation and search for valleys (20 atoms, 18 bands, 118 irreducible k-points): 4 s on 4 vCPUs (AMD EPYC).", "Together these used 55 vCPU-minutes."]}}